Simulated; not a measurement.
{"defect": "Se in place of Si", "place": "2.1 Å into the Si₀.₇₅Ge₀.₂₅ from interface 1, the (001) interface of Si₀.₇₅Ge₀.₂₅ under Si", "stack": "Si₀.₇₅Ge₀.₂₅ on Si(001)", "series": ["an impurity on one Si site of Si₀.₇₅Ge₀.₂₅ (at atom Si102) in a stack of Si₀.₇₅Ge₀.₂₅ on Si(001), by its element"], "model": "The clean cell has 240 atoms and is 12.2 × 12.2 Å in the plane. It repeats 17 Å of Si₀.₇₅Ge₀.₂₅ and 16 Å of Si, with no vacuum. The cell is a coherent (001) superlattice of 17 Å of Si₀.₇₅Ge₀.₂₅ and 16 Å of Si, with Si's r²SCAN lattice constant in the plane (a = 5.444 Å). The Si₀.₇₅Ge₀.₂₅ is compressed by 0.9%. The alloy is quasi-random, with nearly its mean composition in each plane, and its band edges are those of a small cell that was chosen to match larger random ones'. It was built from the ideal lattices, and r²SCAN relaxed its atoms and, with the alloy ordered, its period.", "method": "Plane-wave PAW DFT in our DFT code, with waves that fade out about a cutoff of 510 eV and end at 561, the one k-point (¼, ¼, ¼) and 0.01 eV of Gaussian smearing. The meta-GGA r²SCAN and the screened hybrid HSE06 each relaxed all the atoms, at a fixed lattice. The learned potential PET-MAD, which knows no charge, relaxed 46 starts near this site and proposed 10 forms. Rough neutral single points, and then the relaxed states' orbitals, suggested which charges could be stable with the Fermi level between about -0.2 and 1.1 eV on HSE06's scale below. No charge past ±4 was tried, nor past ±2 in a cell that differs from the clean one only by an O atom or an added H. r²SCAN relaxed the likeliest forms, and some that were built by rule, with the charge +2, +1 or 0. In each charge that it held, it also relaxed any new form among the lowest two that another learned potential found from those forms and 32 or more distortions. That search had two rounds, whose starts and forms are counted together, repeats included. The second had more and other distortions, and handed up to twice as many forms to r²SCAN. HSE06 relaxed the lowest of them and further starts, with the charge +2, +1 or 0. Each charge's lowest state was then solved again, in every functional, with a free spin and a search for lower electronic states. A charge counts only if it stays at the defect. Its periodic images are removed by this study's own solution of Komsa and Pasquarello's model, with a Gaussian charge and a fitted dipole between layers of calculated permittivity, lined up at the far atoms. As a check, HSE06 relaxed each state again in a cell of twice the area, without that search. A layer's band edges are calculated apart, in the same functional on a k-mesh, and lined up by the potential at its inner atoms. They are the bulk material's, and lack a thin layer's confinement, though a monolayer's are those of the lone sheet. A crystal's have r²SCAN's shift from spin–orbit coupling, which nothing else has, and a glass's lie in the tails of its bands. No energy has vibrations or temperature.", "known_errors": "Against 10 measured levels of dangling bonds at Si and SiC under SiO₂, HSE06 was 0.58 eV off on average (28% of the gap). That failed our check, as it did no better between like cases than predicting no change. On Si its +1/0 levels were on average 0.31 eV too low (28%), and its 0/−1 levels 0.13 eV too high (12%). On SiC those of a C adatom over a second-layer C, which may not be the measured centre, were 2.01 eV too high (62%). Against 46 measured levels of main-group defects in bulk crystals, placed in the middle of such stacks' channels, HSE06 gave a value for 43, and was 0.13 eV off on average (7% of the gap). That missed our marks, but beat predicting no change between like cases. Against 24 measured levels of transition metals placed likewise, HSE06 was 0.18 eV off on average (13% of the gap). That passed our check. Against 7 measured valence offsets of heterojunctions, HSE06 was 0.12 eV off on average (23% of their size). That missed our marks, but beat predicting no change between like cases. HSE06's isotropic hyperfine couplings were a median of 22% from 9 measured ones. That missed our marks, but beat predicting no change between like cases. This stack's HSE06 barrier for holes from Si₀.₇₅Ge₀.₂₅ into Si, as a mean over its interfaces, is 0.04 eV (21%) over the median of 4 laboratories' measurements. A 4×4 k-mesh moved r²SCAN's formation energies of seven defects by up to 0.03 eV (about 1%) in a stack on Si that is 12 Å wide, and a Si vacancy's by 0.18 eV (about 5%) in one of 11 Å. The search for forms had one round unless the method says two, and it can miss a lower one, above all in a glass. After one round, a harder search put some charge over 0.1 eV lower in r²SCAN in 18 of 70 random defects, by 0.55 eV on average (19% of those formation energies) and up to 1.3. After two, a third round did so in 8 of 50 others, by 0.47 eV on average (23% of those formation energies) and up to 1.0. A state with fewer than two unpaired electrons had our DFT code's light search for lower electronic states, and its standard one lowered none of 180 such states. In 139 defects, VASP's r²SCAN levels on the same structures differed by 0.02 eV on average (0.8% of the first layer's HSE06 gap).", "conventions": "Edges, levels and orbitals count from each functional's own valence edge of Si₀.₇₅Ge₀.₂₅, where that layer comes nearest to the defect. A formation energy has the Fermi level there, and exchanges atoms with trigonal Se and Si. A solid element has its r²SCAN structure, a dense k-mesh, and no spin unless it's Cr, Mn, Fe, Co or Ni. Atoms keep their numbers in the clean stack. The near atoms' places count from the defect's centre, with z across the layers. Each is at its periodic image nearest that, so a bond may cross the cell's edge. An IAO charge is an atom's charge in our DFT code's intrinsic atomic orbitals. A distortion includes any shift of whole layers against each other, which so small a cell can exaggerate.", "the_site_in_the_clean_stack_in_HSE06": {"atoms": [{"atom": "Si102", "bonds_angstrom": ["Si 2.354", "Si 2.360", "Si 2.360", "Si 2.360"], "bond_angles_degrees": [107.9, 108.9, 109.3, 110.1, 110.3, 110.4], "iao_charge": 0.0}]}, "band_edges_eV": {"HSE06": {"Si₀.₇₅Ge₀.₂₅": {"valence": 0.0, "conduction": 0.91}, "Si": {"valence": -0.26, "conduction": 0.86}}, "HISS": {"Si₀.₇₅Ge₀.₂₅": {"valence": 0.0, "conduction": 1.17}, "Si": {"valence": -0.28, "conduction": 1.12}}, "TASK": {"Si₀.₇₅Ge₀.₂₅": {"valence": 0.0, "conduction": 0.83}, "Si": {"valence": -0.25, "conduction": 0.76}}, "r²SCAN": {"Si₀.₇₅Ge₀.₂₅": {"valence": 0.0, "conduction": 0.57}, "Si": {"valence": -0.24, "conduction": 0.52}}, "G₀W₀ from HSE06, in the bulk crystal, on HSE06's scale, with no like correction to the defect's levels": {"known_error": "G₀W₀'s edges aren't shown to be better than the hybrids'. It has no vertex terms or vibrations, its gap of Si is 1.41 eV, or 26% over the 1.12 measured at room temperature, and a start from r²SCAN made seven crystals' gaps 6 to 15% narrower.", "Si₀.₇₅Ge₀.₂₅": {"valence": -0.55, "conduction": 0.62}, "Si": {"valence": -0.81, "conduction": 0.6}}}, "lowest held charges as the Fermi level rises through the gap of Si₀.₇₅Ge₀.₂₅": {"HSE06": ["+2", "+1", "0"], "HISS": ["+2", "+1", "0"], "TASK": ["+2", "+1", "0"], "r²SCAN": ["+2", "+1", "0"]}, "charge_transition_levels": [{"charges": "+2/+1", "eV": {"HSE06": 0.3, "HISS": 0.52, "TASK": 0.14, "r²SCAN": 0.02}, "against Si₀.₇₅Ge₀.₂₅": {"in the gap": ["HSE06", "HISS", "TASK", "r²SCAN"]}, "in_HSE06": {"both_charges_can_be_the_lowest": true, "mass_weighted_distortion_angstrom_root_u": 0.6, "from the edges of Si₀.₇₅Ge₀.₂₅, eV": {"over_valence": 0.3, "under_conduction": 0.61}, "from the edges of Si, eV": {"over_valence": 0.56, "under_conduction": 0.57}, "at the fixed atoms of charge +2": {"vertical_level_eV": 0.33, "relaxation_energy_eV": 0.03}, "at the fixed atoms of charge +1": {"vertical_level_eV": 0.27, "relaxation_energy_eV": 0.03}, "eV in a cell of twice the area": 0.3}}, {"charges": "+1/0", "eV": {"HSE06": 0.65, "HISS": 0.91, "TASK": 0.53, "r²SCAN": 0.36}, "against Si₀.₇₅Ge₀.₂₅": {"in the gap": ["HSE06", "HISS", "TASK", "r²SCAN"]}, "in_HSE06": {"both_charges_can_be_the_lowest": true, "mass_weighted_distortion_angstrom_root_u": 0.5, "from the edges of Si₀.₇₅Ge₀.₂₅, eV": {"over_valence": 0.65, "under_conduction": 0.26}, "from the edges of Si, eV": {"over_valence": 0.91, "under_conduction": 0.22}, "at the fixed atoms of charge +1": {"vertical_level_eV": 0.67, "relaxation_energy_eV": 0.02}, "at the fixed atoms of charge 0": {"vertical_level_eV": 0.63, "relaxation_energy_eV": 0.02}, "eV in a cell of twice the area": 0.66}}], "U = E(q+1) + E(q−1) − 2E(q), in eV, by q": {"+1": {"HSE06": 0.35, "HISS": 0.39, "TASK": 0.39, "r²SCAN": 0.34}}, "charge_states": [{"charge": "+2", "formation_energy_eV": {"HSE06": 0.75, "HISS": 0.46, "r²SCAN": 1.18}, "in_HSE06": {"net_spin_moment_mu_B": 0, "atoms": [{"atom": "Se241", "bonds_angstrom": {"Si117": 2.501, "Si112": 2.509, "Si92": 2.514, "Si97": 2.515}, "bond_angles_degrees": [107.9, 108.7, 109.5, 110.1, 110.3, 110.4], "iao_charge": 0.05}], "new_bonds_angstrom": {"Si92–Se241": 2.51, "Si97–Se241": 2.51, "Si112–Se241": 2.51, "Si117–Se241": 2.5}, "largest_move_of_a_host_atom_angstrom": {"within 5 Å": 0.15, "beyond": 0.03}, "localised_orbitals": [{"eV": 0.3, "spin": "both", "filling": 0.0, "share_on_the_near_atoms": 0.59, "largest_shares": {"Si92": 0.09, "Si97": 0.09, "Si112": 0.09, "Si117": 0.08}}], "included_correction_for_periodic_images_eV": 0.2, "near_atoms_angstrom": {"Se241": [0.0, 0.0, 0.0], "Si117": [0.65, -1.91, 1.48], "Si112": [-0.65, 1.92, 1.47], "Si97": [1.95, 0.62, -1.46], "Si92": [-1.94, -0.66, -1.46], "Si109": [-3.64, -1.24, 0.04], "Si110": [-1.26, 3.64, -0.01], "Si107": [3.66, 1.23, 0.04], "Si82": [1.21, 2.42, -2.76], "Ge106": [1.22, -3.67, -0.03], "Si90": [-2.46, 1.23, -2.76], "Si122": [1.26, 2.44, 2.76], "Si127": [2.46, -1.18, 2.78], "Si121": [-1.23, -2.43, 2.8], "Si130": [-2.43, 1.2, 2.81], "Si81": [-1.2, -2.46, -2.79], "Si87": [2.42, -1.26, -2.8]}}, "change of HSE06's formation energy in a cell of twice the area, eV": 0.0}, {"charge": "+1", "formation_energy_eV": {"HSE06": 1.05, "HISS": 0.98, "r²SCAN": 1.19}, "in_HSE06": {"net_spin_moment_mu_B": 1, "atoms": [{"atom": "Se241", "bonds_angstrom": {"Si117": 2.506, "Si112": 2.539, "Si97": 2.539, "Si92": 2.541}, "bond_angles_degrees": [107.4, 108.5, 109.2, 110.3, 110.4, 110.9], "iao_charge": 0.0}], "new_bonds_angstrom": {"Si92–Se241": 2.54, "Si97–Se241": 2.54, "Si112–Se241": 2.54, "Si117–Se241": 2.51}, "largest_move_of_a_host_atom_angstrom": {"within 5 Å": 0.18, "beyond": 0.02}, "hirshfeld_spins": {"Si112": 0.11, "Si92": 0.11, "Si97": 0.11, "Si117": 0.08}, "hyperfine_couplings_MHz": [{"atom": "Se241", "isotope": "Se-77", "isotropic": 1962.5, "principal_values": [1956.5, 1961.1, 1969.9]}, {"atom": "Si112", "isotope": "Si-29", "isotropic": -39.0, "principal_values": [-70.1, -23.5, -23.3]}, {"atom": "Si92", "isotope": "Si-29", "isotropic": -33.6, "principal_values": [-64.8, -18.1, -17.9]}, {"atom": "Si97", "isotope": "Si-29", "isotropic": -31.7, "principal_values": [-62.8, -16.3, -16.1]}], "localised_orbitals": [{"eV": 0.28, "spin": "up", "filling": 1.0, "share_on_the_near_atoms": 0.6, "largest_shares": {"Si112": 0.1, "Si92": 0.1, "Si97": 0.1, "Si117": 0.07}}], "included_correction_for_periodic_images_eV": 0.05, "near_atoms_angstrom": {"Se241": [0.0, 0.0, 0.0], "Si117": [0.65, -1.91, 1.49], "Si97": [1.97, 0.62, -1.48], "Si112": [-0.65, 1.94, 1.5], "Si92": [-1.95, -0.67, -1.48], "Si109": [-3.63, -1.23, 0.02], "Si110": [-1.25, 3.64, 0.01], "Si107": [3.66, 1.23, 0.03], "Si82": [1.22, 2.41, -2.75], "Ge106": [1.22, -3.67, -0.03], "Si90": [-2.46, 1.22, -2.76], "Si127": [2.46, -1.19, 2.78], "Si122": [1.25, 2.45, 2.77], "Si121": [-1.22, -2.43, 2.8], "Si81": [-1.21, -2.46, -2.79], "Si130": [-2.43, 1.21, 2.82], "Si87": [2.43, -1.26, -2.8]}}, "change of HSE06's formation energy in a cell of twice the area, eV": 0.0}, {"charge": "0", "formation_energy_eV": {"HSE06": 1.7, "HISS": 1.9, "r²SCAN": 1.55}, "in_HSE06": {"net_spin_moment_mu_B": 0, "atoms": [{"atom": "Se241", "bonds_angstrom": {"Si117": 2.517, "Si97": 2.553, "Si92": 2.553, "Si112": 2.564}, "bond_angles_degrees": [107.0, 108.3, 109.1, 110.3, 110.6, 111.4], "iao_charge": -0.04}], "new_bonds_angstrom": {"Si92–Se241": 2.55, "Si97–Se241": 2.55, "Si112–Se241": 2.56, "Si117–Se241": 2.52}, "largest_move_of_a_host_atom_angstrom": {"within 5 Å": 0.21, "beyond": 0.03}, "localised_orbitals": [{"eV": 0.62, "spin": "both", "filling": 1.0, "share_on_the_near_atoms": 0.54, "largest_shares": {"Si112": 0.09, "Si97": 0.09, "Si92": 0.09, "Si117": 0.07}}], "included_correction_for_periodic_images_eV": 0.0, "near_atoms_angstrom": {"Se241": [0.0, 0.0, 0.0], "Si117": [0.65, -1.91, 1.5], "Si97": [1.98, 0.61, -1.49], "Si92": [-1.96, -0.67, -1.5], "Si112": [-0.66, 1.95, 1.52], "Si109": [-3.63, -1.23, 0.01], "Si110": [-1.25, 3.63, 0.02], "Si107": [3.65, 1.22, 0.02], "Si82": [1.23, 2.41, -2.75], "Ge106": [1.21, -3.67, -0.02], "Si90": [-2.47, 1.21, -2.76], "Si127": [2.46, -1.19, 2.78], "Si121": [-1.21, -2.43, 2.79], "Si122": [1.24, 2.45, 2.77], "Si81": [-1.21, -2.46, -2.8], "Si130": [-2.43, 1.22, 2.82], "Si87": [2.44, -1.25, -2.8]}}, "change of HSE06's formation energy in a cell of twice the area, eV": 0.01}], "agreement_of_the_functionals": {"formation_energies_of_one_sign": "3 of 3"}, "run_times": ["r²SCAN relaxation in our DFT code (240 atoms): 38 s on 16 vCPUs (AMD EPYC).", "search of the defect's forms with the learned potential PET-MAD, 2 runs (240 atoms): 127 to 171 s each on 16 vCPUs (Intel Xeon).", "r²SCAN single point with a search for lower states in our DFT code (240 atoms): 121 s on 16 vCPUs (AMD EPYC).", "r²SCAN rough single points on the proposed forms in our DFT code, 2 runs (240 atoms): 40 to 153 s each on 16 vCPUs (AMD EPYC 9755).", "r²SCAN relaxation in our DFT code, 15 runs (240 atoms): 10 to 17 s each on one H100.", "relaxations with a learned potential, and not DFT, 6 runs (240 atoms): 4 to 11 s each on one shared H100.", "r²SCAN single point with a search for lower states in our DFT code, 3 runs (240 atoms): 14 to 16 s each on one H100.", "HSE06 relaxation in our DFT code, 2 runs (240 to 480 atoms): 15 to 34 s each on one H200.", "HSE06 single point with a search for lower states in our DFT code (240 atoms): 36 s on one H200.", "HSE06 relaxation in our DFT code, 6 runs (240 to 480 atoms): 16 to 73 s each on one H100.", "HSE06 single point with a search for lower states in our DFT code, 7 runs (240 atoms): 41 to 49 s each on one H100.", "HISS single point with a search for lower states in our DFT code, 3 runs (240 atoms): 56 to 86 s each on one H100.", "HISS single point with a search for lower states in our DFT code (240 atoms): 59 s on one H200.", "TASK single point with a search for lower states in our DFT code, 3 runs (240 atoms): 13 to 20 s each on one H100.", "TASK single point with a search for lower states in our DFT code (240 atoms): 140 s on 16 vCPUs (AMD EPYC)."]}